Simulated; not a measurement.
{"formula": "AuNpI6", "space_group": "C2/m", "property": "orbital make-up of the electronic states", "method": {"name": "r²SCAN+rVV10, with Löwdin's projections of the states", "program": "our DFT code", "known_error": "In our tests on 61 crystals, our DFT code and VASP agreed within 0.05 eV on a centre and 1 point on a share nine times in ten, but another choice of orbitals often changes a share by 10 to 60% of itself, and typically moves a centre by 0.1 eV, or by 0.3 for an early metal's d and 0.7 for a metal's p."}, "notes": ["Our DFT code projects the states on free atoms' orbitals, made orthogonal by Löwdin's method, and our own script averages over energy, so counts and shares are approximate.", "A shell's centre is the mean energy of the middle 80% of its filled states, over all its element's atoms, and its marks are the means around their 10% and 90% points. Its count includes its share of the bonds, so a formally empty shell has one too.", "Energies are from the Fermi level, and states are counted down to −12 eV, or −17 for Np 6d and I 5p. A shell may have gaps between its marks, so its centre is a mean and needn't be a level. Weight in a distant band can pull a mark far out, and the centre too.", "In reality the 5f states of Np are much changed by spin–orbit coupling and by correlation, which are left out, so their figures are only a rough guide.", "Densities of states are of both spins, and are converged to about 5%, except beside narrow peaks and in dips. Those at the Fermi level are averaged over about 0.1 eV, so beside a steep edge they take in its tail.", "The rest of the states lies in shells that aren't named, such as most elements' outer s, or in no orbital, as between the atoms. Most metals' empty p shells aren't projected on, so their neighbours' counts and shares take in part of that weight.", "The d shell of Np is wide enough to take in part of the neighbours' states, so its weight in the filled states and at the Fermi level can be too high.", "These states are calculated without spin–orbit coupling, which would split Au 5d and I 5p.", "The remaining notes are on the crystal's structure and ground state.", "A partly filled 5f shell has several states in r²SCAN, and a calculation can end in one that is up to 0.1 eV per atom above the lowest, with another gap and another ranking of the magnetic orders.", "The ground state's moments on neptunium are the spins alone, without the orbital moments that spin–orbit coupling brings. The real moments on neptunium, and their order, may be quite different, or they may vanish.", "r²SCAN puts the filled 5f levels of neptunium too high and the empty ones too low, which can close a gap, and then makes its magnetic order unreliable.", "Without a U, r²SCAN+rVV10 can turn an insulating oxide or halide with moments into a metal.", "r²SCAN+rVV10 can give a metal moments that are too large, or that the real one lacks, and can choose the wrong order."], "caution": "The crystal's structure or ground state is in some doubt; see the notes after the results.", "values": {"filled_shells": {"Au 5d": {"electrons_per_atom": 9.6, "centre_eV": -3.97, "lower_mark_eV": -5.1, "upper_mark_eV": -2.0}, "Np 6d": {"electrons_per_atom": 2.3, "centre_eV": null, "lower_mark_eV": null, "upper_mark_eV": -1.8}, "Np 5f": {"electrons_per_atom": 4.0, "centre_eV": -1.46, "lower_mark_eV": -2.2, "upper_mark_eV": -0.9}, "I 5p": {"electrons_per_atom": 5.1, "centre_eV": -2.32, "lower_mark_eV": -4.2, "upper_mark_eV": -1.0}}, "states_at_the_fermi_level_per_eV_per_atom": 0.24, "mean_states_per_eV_per_atom_in_ranges_from_the_fermi_level": {"−1.5 to 0 eV": 0.92, "−0.3 to 0 eV": 0.21, "0 to 0.3 eV": 0.27, "0 to 1.5 eV": 0.5}, "shares_at_the_fermi_level_percent": {"I 5p": 65, "Au 5d": 20, "Np 5f": 12, "the rest": 2}, "states_at_the_fermi_level_per_eV_per_atom_of_its_element": {"Au 5d": 0.39, "Np 6d": 0.006, "Np 5f": 0.24, "I 5p": 0.21}}, "structure": {"cell": {"a": 7.506, "b": 12.301, "c": 7.587, "beta": 114.72}, "sites": [["Au", "2a", 0, 0, 0], ["Np", "2d", 0, 0.5, 0.5], ["I", "4i", 0.2727, 0, 0.7318], ["I", "8j", 0.225, 0.1688, 0.2342]], "relaxed_in": "r²SCAN+rVV10", "starting_structure": "a calculated one from the Alexandria database"}, "ground_state": {"method": "r²SCAN+rVV10", "program": "our DFT code", "energy_above_hull_meV_per_atom": 71, "magnetic_order": "ferrimagnetic", "kind_of_order_is_decided_in_this_method": false}, "notes_on_the_results": {"notes": ["Part of Np 6d lies far down, among the s bands, which pull its lower mark down to −12.5 eV, and can pull its centre too, which comes out at −4.04 eV, so neither is given as a value.", "Within 1.5 eV of the Fermi level the density of states, per eV and atom and averaged over about 0.1 eV, is highest (2.28) at −1.10 eV. It stays above half of that from −2.83 to −0.93 eV, which reaches beyond those 1.5 eV. Unaveraged, it is under 0.002, as in a gap or a very light band, from about +1.06 to +1.31 eV.", "The remaining notes are on the crystal's structure and ground state.", "The magnetic order is undecided, since the lowest states are too close to rank with confidence."]}, "run_times": {"this_property": ["Our DFT code, r²SCAN+rVV10 single point with density of states (8 atoms, 180 k-points, 1,210-point k-mesh for the density of states, spin-polarised): 1.9 min on 16 vCPUs (AMD EPYC)."]}}